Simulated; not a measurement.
{"subject": "Diffusion of one Ag adatom on Rh(111) under 1.5% of biaxial compression", "series": ["Adatoms on Rh(111) under 1.5% of biaxial compression, in which the adatom changes", "Ag adatoms on Rh(111), under strain, in which the biaxial strain changes"], "substrate": "The cell has Rh₆₄ and one adatom, in 10.53 × 10.53 Å at 60°, and is 22.1 Å high. It was cut from the fcc crystal (a = 3.780 Å in PBEsol), with close-packed rows along x, and its lowest 32 atoms are held. The clean slab was relaxed in each semilocal method, also from one random shake, which found nothing lower by over 0.02 eV. No other reconstruction was tried, whatever the real face does.", "method": {"PBEsol": "Plane-wave PAW in the DFT code, with a cutoff of 420 eV (the middle of a smooth one), 3 × 3 k-points centred on Γ, Gaussian smearing of 0.15 eV extrapolated to zero, and a dipole correction. Sites and saddles were run without spin, unless a test of each found a lower magnetic state. Each site and saddle is converged to 0.03 eV/Å on DFT's own forces, and each saddle's DFT curvature along its path is negative or nearly zero, unless a doubt says otherwise. Forces had an SCF tolerance of 1e-6 eV an atom, which is looser than the default. Each energy had the default, and the program's search for lower electronic states. In a magnetic slab that search keeps the order of the slab's moments.", "r²SCAN+rVV10": "Converged in the same way at its own lattice constant (+0.2%), with a cutoff of 450 eV. Its points began at PBEsol's, and it had no search of its own for other sites or paths.", "RPBE": "Converged in the same way at its own lattice constant (+1.9%), with a cutoff of 420 eV. Its points began at PBEsol's, and it had no search of its own for other sites or paths.", "search": "The learned potential PET-MAD-S v1.6.0 and then PET-OMAD-S v1.0.0, corrected to this case's 11 PBEsol points, proposed the structures. From 6 unlike places it found 2 sites and traced 1 path between sites, and 4 exchanges with one surface atom, of which DFT followed the lowest if it came within about 0.6 eV of the hops. Every energy here is DFT's, but which sites a saddle joins, and the stability of each point in other directions, rest on that corrected potential. An exchange that DFT didn't follow can still end far below the adatom's lowest site.", "left_out": "The energies have no zero-point or thermal part, and no spin–orbit coupling. The cell is neutral, and the surface has no defects but those named."}, "known_errors": ["No measurement on a strained, capped, alloyed or partly covered metal was compared. Against 87 measured barriers on flat faces, mostly of metals, r²SCAN+rVV10's median error is 26% (0.08 eV), more often too high than too low, which misses our mark of 20%. Between cases that share an adatom or a substrate and differ by over 0.1 eV, it has the right order in 169 of 186 pairs, with a mean error of 47% of the mean difference. The measurements have errors too, and those of different laboratories sometimes differ severalfold. On the 67 that all three have, the median errors are 25% in r²SCAN+rVV10, 26% in PBEsol and 19% in RPBE.", "Against 26 measured adsorption energies of metal atoms, nearly all on metals, r²SCAN+rVV10's median error is 26% (0.53 eV; always guessing the measured median gives 15%), and it binds too strongly in 21. That misses our mark of 10%.", "A harder search from other starts, begun on another potential, was made for 24 random cases of this sort. It changed none of 31 barriers by over 0.03 eV, and 2 more had a value in only one of the searches. Rearranged structures are only met by chance, and it met one over 0.1 eV below the usual search's lowest in 1 of those cases. In one its lowest site was 1.6 eV (20%) higher.", "In 15 random cases on flat metals, two more layers with a finer k-mesh and more vacuum changed barriers by a mean of 0.01 eV (2% of their mean size) and at most 0.03 eV, and adsorption energies by a mean of 0.04 eV (1% or less of their mean size) and at most 0.14 eV. In 1 case the larger cell gave no barrier. In one more the two cells' lowest sites were unlike structures, 2.8 eV apart.", "In 11 random cases on flat metals, a wider cell changed barriers by a mean of 0.01 eV (3% of their mean size) and at most 0.07 eV, and adsorption energies by a mean of 0.04 eV (1% of their mean size) and at most 0.11 eV. In one more the two cells' lowest sites were unlike structures, 1.1 eV apart."], "meanings": "An adsorption energy is from the clean slab and the free atom, and is negative where the atom binds. A barrier for hopping is the highest saddle on the lowest route that was found from the adatom's lowest site to a copy of it, less that site's energy. A structure counts as rearranged, and not as a site, if an atom of the slab has left its place, or if the adatom lies over 2 Å below where it would touch the slab from above (by covalent radii).", "doubts": ["Some of these results are doubtful; see the notes after them."], "energies_eV": {"barrier for hopping, in the easiest direction": {"PBEsol": 0.085, "r²SCAN+rVV10": 0.08, "RPBE": 0.063}, "adsorption energy": {"PBEsol": -2.761, "r²SCAN+rVV10": -2.854, "RPBE": -1.959}}, "agreement_between_methods": ["The barrier for hopping spans 0.022 eV among these 3 methods, or 29% of their mean size.", "The adsorption energy spans 0.895 eV among these 3 methods, or 35% of their mean size.", "They agree on the sign of each energy that more than one of them gives."], "rates_per_second": {"about": "At 25, 100, 250 and 400 °C, for crossing one copy of that saddle from the site that its barrier counts from, by transition-state theory with no tunnelling or recrossing. Every method takes PBEsol's prefactors, which treat the adatom alone, on a held slab, as a quantum harmonic oscillator. The prefactors haven't been checked against measurements, and an error of 0.1 eV in a barrier changes a rate 49-fold at 25 °C and 5.6-fold at 400 °C.", "hopping, in the easiest direction": {"prefactor": "1.3e12, 1.3e12, 1.3e12, 1.3e12 (from vibrations of 1.7, 1.7 and 4.3 THz at the site, and 2.2 and 4.4 THz across the saddle)", "note": "The barrier is under 3 kT from 25 °C in RPBE, and from 100 °C in PBEsol and r²SCAN+rVV10. The motion is then no longer by separate hops, and the rate is only a scale.", "PBEsol": "4.7e10, 9.1e10, 1.9e11, 3.0e11", "r²SCAN+rVV10": "5.7e10, 1.1e11, 2.2e11, 3.2e11", "RPBE": "1.1e11, 1.8e11, 3.2e11, 4.3e11", "fastest_over_slowest": "2.4, 2, 1.6, 1.5"}}, "routes_in_PBEsol": {"barrier for hopping, in the easiest direction": "Routes of this height span the whole plane. On the corrected potential one of them has 2 moves, of 1.5 and 1.5 Å, and advances by (-2.6, 0.0) Å."}, "sites_and_saddles_in_PBEsol": {"lowest site": {"place": "an fcc hollow (above no atom of the second layer)", "nearest_neighbours_A": "3 Rh at 2.68", "height_over_the_clean_slab's_outermost_atom_A": 2.19, "most_displaced_atom_of_the_slab": "Rh, by 0.03 Å", "adatom's_Bader_charge_e": 0.13, "adatom's_Hirshfeld_moment_muB": 0.0, "change_in_the_work_function_eV": -0.58, "atoms_around_the_adatom_A": "Ag 0.00 0.00 0.00; Rh 0.00 1.55 -2.19; Rh -1.34 -0.78 -2.19; Rh 1.34 -0.78 -2.19; Rh -2.63 1.52 -2.18; Rh 2.63 1.52 -2.18; Rh 0.00 -3.04 -2.18"}, "saddle of the hop": {"energy_over_the_lowest_site_eV": 0.085, "place": "a bridge", "nearest_neighbours_A": "2 Rh at 2.62, 1 Rh at 3.12", "height_over_the_clean_slab's_outermost_atom_A": 2.22, "most_displaced_atom_of_the_slab": "Rh, by 0.04 Å", "adatom's_Bader_charge_e": 0.14, "adatom's_Hirshfeld_moment_muB": 0.0, "change_in_the_work_function_eV": -0.59, "adatom's_rough_share_of_the_motion_along_the_path": 0.99, "atoms_around_the_adatom_A": "Ag 0.00 0.00 0.00; Rh 0.71 1.15 -2.24; Rh -0.64 -1.19 -2.24; Rh -1.93 1.11 -2.18; Rh 2.01 -1.16 -2.19; Rh -0.62 3.41 -2.22; Rh -3.26 -1.17 -2.22; Rh 3.34 1.12 -2.21; Rh 0.70 -3.45 -2.21"}, "other site 1": {"energy_over_the_lowest_site_eV": 0.026, "place": "an hcp hollow (above an atom of the second layer)", "nearest_neighbours_A": "3 Rh at 2.69", "height_over_the_clean_slab's_outermost_atom_A": 2.21, "most_displaced_atom_of_the_slab": "Rh, by 0.02 Å", "adatom's_Bader_charge_e": 0.14, "adatom's_Hirshfeld_moment_muB": 0.0, "change_in_the_work_function_eV": -0.58, "atoms_around_the_adatom_A": "Ag 0.00 0.00 0.00; Rh -1.34 0.77 -2.20; Rh 0.00 -1.54 -2.20; Rh 1.34 0.77 -2.20; Rh -2.64 -1.52 -2.20; Rh 0.00 3.04 -2.20; Rh 2.64 -1.52 -2.20"}}, "clean_surface": {"work_function_eV": {"PBEsol": 5.33, "r²SCAN+rVV10": 5.27, "RPBE": 4.99}, "top_layer's_d_band_centre_from_the_Fermi_level_eV": {"PBEsol": {"Rh": -1.96}}, "largest_Hirshfeld_moment_of_an_atom_muB": {"PBEsol": 0.0, "r²SCAN+rVV10": 0.38, "RPBE": 0.0}}, "free_atom": {"moment_muB": {"PBEsol": 1.0, "r²SCAN+rVV10": 1.0, "RPBE": 1.0}}, "notes_on_the_results": {"doubts": ["The clean slab is magnetic in r²SCAN+rVV10 (up to 0.38 μB on an atom), but not in PBEsol and RPBE. That magnetism may be an error of the functional, which its values then carry."]}, "run_times": ["r²SCAN+rVV10 relaxation of a bulk metal in the DFT code (1 atoms): 9 s on 8 vCPUs (AMD EPYC).", "r²SCAN+rVV10 relaxation of a clean slab (64 atoms): 1,171 s on 16 vCPUs (AMD EPYC).", "PBEsol relaxation of a bulk metal in the DFT code (1 atoms): 8 s on 8 vCPUs (AMD EPYC).", "PBEsol relaxation of a clean slab, 2 runs (64 atoms): 50 to 258 s each on 16 vCPUs (AMD EPYC).", "search for sites and paths on the learned potential PET-MAD-S v1.6.0 (65 atoms): 171 s on 8 vCPUs (AMD EPYC).", "PBEsol single points that steer the search in the DFT code, 2 runs (65 atoms): 11 to 14 s each on one H100.", "search for sites and paths on the learned potential PET-OMAD-S v1.0.0, corrected to the DFT points so far, 2 runs (65 atoms): 115 to 203 s each on 8 vCPUs (AMD EPYC).", "PBEsol points that settle a minimum, and its search for lower states, in the DFT code, 2 runs (65 atoms): 24 to 33 s each on one H100.", "PBEsol points that settle a saddle, and its search for lower states, in the DFT code (65 atoms): 34 s on one H100.", "PBEsol single point of a clean slab, with the search for lower states, in the DFT code (64 atoms): 338 s on 16 vCPUs (AMD EPYC).", "PBEsol states of a free atom in the DFT code (1 atoms): 9 s on 8 vCPUs (AMD EPYC).", "PBEsol single points for the adatom's vibrations in the DFT code, 2 runs (65 atoms): 17 to 27 s each on one H100.", "r²SCAN+rVV10 single point of a clean slab, with the search for lower states, in the DFT code (64 atoms): 376 s on 16 vCPUs (AMD EPYC).", "r²SCAN+rVV10 states of a free atom in the DFT code (1 atoms): 28 s on 8 vCPUs (AMD EPYC).", "r²SCAN+rVV10 points that settle a minimum, and its search for lower states, in the DFT code, 2 runs (65 atoms): 31 to 43 s each on one H100.", "r²SCAN+rVV10 points that settle a saddle, and its search for lower states, in the DFT code (65 atoms): 47 s on one H100.", "RPBE relaxation of a bulk metal in the DFT code (1 atoms): 8 s on 8 vCPUs (AMD EPYC).", "RPBE relaxation of a clean slab, 2 runs (64 atoms): 40 to 307 s each on 16 vCPUs (AMD EPYC, Intel Xeon).", "RPBE single point of a clean slab, with the search for lower states, in the DFT code (64 atoms): 496 s on 16 vCPUs (Intel Xeon).", "RPBE states of a free atom in the DFT code (1 atoms): 10 s on 8 vCPUs (AMD EPYC).", "RPBE points that settle a minimum, and its search for lower states, in the DFT code, 2 runs (65 atoms): 31 to 35 s each on one H100.", "RPBE points that settle a saddle, and its search for lower states, in the DFT code (65 atoms): 32 s on one H100."]}